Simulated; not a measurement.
{"formula": "Cs2SO4", "space_group": "Pnma", "property": "point defect", "of": {"defect": "K on Cs's site", "site": ["Cs", "4c", 0.0121, 0.25, 0.1982]}, "method": {"name": "r²SCAN supercell at one k-point, searched from several starting structures in PBEsol, corrected for its size, and set against HSE06's band edges", "program": "VASP 6.6.1, with our DFT code for the band edges and the permittivity, and pydefect 0.10.1 for the correction"}, "notes": ["O₂ is taken as no richer than at 1000 K and 1 bar, and all else is at 0 K.", "The remaining notes are on the crystal's structure and ground state.", "The gap in r²SCAN is typically 20 to 30% too narrow, by our tests."], "caution": "Some of these results are doubtful; see the notes after them.", "structure": {"cell": {"a": 8.279, "b": 6.259, "c": 10.962}, "sites": [["Cs", "4c", 0.0121, 0.25, 0.1982], ["Cs", "4c", 0.3264, 0.25, 0.9086], ["S", "4c", 0.2587, 0.25, 0.5828], ["O", "4c", 0.2026, 0.25, 0.4536], ["O", "4c", 0.4376, 0.25, 0.5881], ["O", "8d", 0.1949, 0.056, 0.6448]], "relaxed_in": "r²SCAN", "starting_structure": "a measured one from the Crystallography Open Database"}, "values": {"host_band_gap_eV": 7.02, "stable_charges": [0], "transition_levels": [], "formation_energy_with_fermi_level_at_valence_band_top_eV": {"0": 0.21, "-1": 7.82}, "formation_energy_with_fermi_level_in_mid_gap_eV": 0.21, "growth_for_these_energies": {"favours_the_defect": "most", "chemical_potentials_from_elements_at_0_K_eV": {"K": -3.82, "Cs": -3.81}, "in_equilibrium_with": ["solid K₂SO₄ from the Materials Project"]}}, "ground_state": {"method": "r²SCAN", "program": "our DFT code", "energy_above_hull_meV_per_atom": 0, "magnetic_order": "none"}, "notes_on_the_results": {"notes": ["Charges from +2 to −2 were calculated, in a supercell of 56 atoms whose images lie 10.4 Å apart. There, at one mean-value k-point, away from Γ, VASP relaxed 17 defect structures with PBEsol, and then, with r²SCAN, the best at each charge that the defect held. A relaxation stops, often at its first step in the second functional, once it is predicted to gain under 4 meV more in the first or 8 meV in the second, and that gain is counted. One that runs out of steps may have up to 50 meV left. The size correction (after Kumagai and Oba) uses a static permittivity of 6.4 to 7.0 by axis. Of two sites it is on the one that is lowest at a charge of 0, by 0.09 eV in PBEsol. Its other charges were started only there, and on another site its levels may differ.", "Aligned by the mean electrostatic potential, HSE06's valence-band top lies 0.84 eV below r²SCAN's, and its conduction-band bottom 0.15 eV above r²SCAN's, whose gap is 6.03 eV with the supercell's settings. Unless it is said below, a deep level stays put while those edges move, so its depth changes by that edge's shift.", "At a charge of 0, it has 9 O at 2.83 to 3.38 Å and 1 S at 3.50 Å, where Cs had 9 O at 3.06 to 3.38 Å and 1 S at 3.73 Å. At a charge of +1 the defect has the localised hole. It is shared by two O, which close from 2.43 to 2.23 Å and hold 53% and 38% of its orbital.", "The following capture's numbers are only for information, and aren't settled, since the energy of one of its two charges isn't. At a charge of +1 the defect can capture an electron from the conduction-band bottom, which frees 5.93 eV. The atoms then move, by 5.4 amu^½ Å in mass-weighted distance, and give 1.29 eV to phonons, so the emission peaks at 4.64 eV. Of that relaxation, 0.44 eV is the correction for the cell's size, mostly for the ions' polarisation beyond it. The motion and its forces are only those within the cell. By the forces that set off that motion, the phonons' mean energy is 77 meV, and so the Huang–Rhys factor is 17. That makes the band 0.74 eV wide at half its height in the cold, and 0.78 eV at 300 K. The two states' parabolas cross 4.2 eV up, which is the classical barrier to capture without light. Any error in HSE06's gap passes into these energies.", "A hole traps itself beside it by 1.08 eV, and in the perfect crystal by 0.98 eV, so the defect hardly binds it, and the energy and levels at a charge of +1 aren't counted.", "These numbers aren't settled, and are only for information. With the Fermi level at the valence-band top, the formation energy came out at −0.87 eV at a charge of +1. A localised carrier's energy is from an orbital of the distorted cell without it, and moves with its band edge from r²SCAN to HSE06. Counted from the valence-band top, the runs put the level (+1/0) at 1.08 eV.", "With the Fermi level at the valence-band top, the formation energy is 15.76 eV at a charge of −2. By these runs that charge is never stable, and in a larger cell the defect may not keep it.", "At a charge of −1, where it isn't stable, the last carriers may be the band's own, which only so small a cell holds near the defect. An electron that might trap itself beside it wasn't sought. Only the nearest neighbours are listed, so longer bonds may be left out. HSE06 often makes so wide a gap too narrow, by a few tenths of an eV or, in the widest, by over 2 eV, so levels may lie further from one edge or both than is given, and one just inside the true gap may be missed. The edges' error also passes into the formation energies of charged states, and of those with a shallow or localised carrier.", "The remaining notes are on the crystal's structure and ground state.", "Learned potentials relaxed some other structures of this formula and put them higher, and DFT didn't calculate them, so one may still be lower."], "on_the_method": {"known_error": "This sort of defect wasn't checked systematically, but donors' levels deeper than 0.1 eV were 0.4 eV from measured ones on average, and anion vacancies' 0.6 eV; formation energies were 0.5 eV off for Schottky and Frenkel pairs, nearly all in halides, and a like calculation of neutral oxygen vacancies was 0.8 eV off."}}, "run_times": {"this_property": ["Our DFT code, r²SCAN single point (28 atoms, 24 k-points): 21 s on 4 vCPUs (Intel Xeon).", "Our DFT code, HSE06 single point with band energies (28 atoms, 12 k-points, bands at 1 k-point): 99 s on 16 vCPUs (Intel Xeon).", "Our DFT code, r²SCAN single point with band energies (28 atoms, 54 k-points, bands at 4 k-points): 9 s on 16 vCPUs (AMD EPYC).", "Our DFT code, r²SCAN DFPT Γ-point phonons, permittivity and Born charges with their ground state (28 atoms, 24 k-points, further k-points of its own for the field's response): 76 s on 16 vCPUs (AMD EPYC).", "pydefect, finite-size charge corrections, 23 runs: 2 to 3 s each on 4 vCPUs (AMD EPYC), summing to 62 s.", "Its runs, timed or not, include those on the perfect crystal, and any on an element, but not those behind its hull of competing phases."]}}